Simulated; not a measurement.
{"formula": "Ti2TaNb", "space_group": "P4/mmm", "property": "relaxed structure and formation energy", "method": {"name": "r²SCAN", "program": "dft", "known_error": "On alloys and other crystals with few anions or none in our tests, it missed measured formation enthalpies by 0.05 eV per atom and volumes by 1.5% on average. Its competing phases and elements may have used any of our builds. Put on one zero, their energies agreed within 0.13 meV per atom in nine of ten, but about one magnetic run in fifty ended in another state."}, "notes": ["The values with spin–orbit coupling rest on a further run, with no atom moved and the spins started along c. All the others leave it out.", "The hull is built from a list of measured and predicted phases of these elements, in the same method. Most of those were relaxed by a learned potential and then loosely by DFT, which in a few left the potential's cell as it was.", "In our tests the cohesive energies of 22 transition metals missed by 0.4 eV per atom on average, and a compound carries its elements' errors in proportion.", "The states at the Fermi level are averaged over about 0.1 eV.", "The formation energy is relative to ω-Ti (lower in r²SCAN than its usual form), bcc Ta and bcc Nb.", "r²SCAN can give a metal moments that are too large, or that the real one lacks, and can choose the wrong order."], "caution": "Some of these results are doubtful; see the notes after them.", "structure": {"cell": {"a": 3.274, "c": 6.605}, "sites": [["Ti", "2g", 0, 0, 0.2513], ["Ta", "1c", 0.5, 0.5, 0], ["Nb", "1d", 0.5, 0.5, 0.5]], "relaxed_in": "r²SCAN", "before_relaxation": {"source": "a calculated one from the Alexandria database", "space_group": "P4/mmm", "cell": {"a": 3.265, "c": 6.548}, "sites": [["Ti", "2g", 0, 0, 0.2516], ["Ta", "1c", 0.5, 0.5, 0], ["Nb", "1d", 0.5, 0.5, 0.5]]}}, "values": {"formation_energy_eV_per_atom": 0.095, "energy_above_hull_meV_per_atom": 98, "cohesive_energy_eV_per_atom": 5.84, "band_gap_eV": 0.0, "states_at_fermi_level_per_eV_per_atom": 1.18, "unenhanced_sommerfeld_coefficient_mJ_per_K2_per_mol_of_atoms": 2.79, "density_g_per_cm3": 8.67, "volume_Å3_per_atom": 17.7, "magnetic_order": "antiferromagnetic", "kind_of_order_is_decided_in_this_method": true, "net_moment_μB_per_formula_unit": 0.0, "formation_energy_with_spin_orbit_eV_per_atom": 0.089, "band_gap_with_spin_orbit_eV": 0.0, "states_at_fermi_level_with_spin_orbit_per_eV_per_atom": 1.21, "dimensions_of_bonding": 3, "is_polar": false, "nearest_neighbours_Å": {"Ti–Nb": 2.84, "Ti–Ta": 2.85}, "neighbours": {"Ti": "4 Nb at 2.84 Å, 4 Ta at 2.85 Å and 6 Ti (4 at 3.27, 1 at 3.29 and 1 at 3.32 Å)", "Ta": "8 Ti at 2.85 Å, 4 Ta at 3.27 Å and 2 Nb at 3.30 Å", "Nb": "8 Ti at 2.84 Å, 4 Nb at 3.27 Å and 2 Ta at 3.30 Å"}, "lowest_mixture_of_other_formulas": [{"formula": "Ti", "share_of_atoms": 0.5}, {"formula": "Ta2Nb3", "space_group": "C2/m", "share_of_atoms": 0.417, "formation_energy_eV_per_atom": -0.005, "structure_is_by_analogy": true}, {"formula": "Ta", "space_group": "P-42_1m", "share_of_atoms": 0.083, "formation_energy_eV_per_atom": -0.01, "lies_below_the_elements_reference": true, "structure_is_from": "the Materials Project"}], "energy_above_that_mixture_meV_per_atom": 98}, "notes_on_the_results": {"notes": ["DFT reaches this structure both by itself and after a learned potential has taken the relaxation's first steps. No distortion of lower symmetry was looked for, except any that an order of spins or orbitals brings, so the crystal may be unstable against one.", "Another structure of this formula, one from OQMD in space group F-43m, lies 54 meV per atom below the crystal. That structure has a formation energy of 0.040 eV per atom and 17.7 Å³ per atom, and is listed with 4 atoms in its primitive cell. On its own mesh of k-points, that structure's gap is zero in r²SCAN."]}, "run_times": {"relaxation_and_ground_state": ["The learned potential PET-MAD, first guess at the structure, which DFT may not use (4 atoms): 13 s on 4 vCPUs (Intel Xeon).", "r²SCAN single point, 16 runs: from 5 s (4 atoms, 486 k-points, light settings) to 36 s (8 atoms, 640 k-points, spin-polarised) on 4 vCPUs (Intel Xeon), summing to 3.9 min.", "r²SCAN relaxation, 5 runs (4 atoms): from 10 s (192 k-points, 4 steps) to 39 s (576 k-points, spin-polarised, 9 steps) on 4 vCPUs (Intel Xeon), summing to 1.9 min.", "r²SCAN relaxation, 2 runs (6 steps): 12 s (4 atoms, 2,800 k-points) and 17 s (8 atoms, 256 k-points, spin-polarised) on 16 vCPUs (Intel Xeon).", "r²SCAN single point with band energies (8 atoms, 640 k-points, bands at 157 k-points, spin-polarised): 20 s on 16 vCPUs (Intel Xeon).", "r²SCAN single point with density of states (8 atoms, 245 k-points, 1,960-point k-mesh for the density of states, spin-polarised): 6 s on 16 vCPUs (AMD EPYC).", "r²SCAN+SOC single point with density of states (8 atoms, 245 k-points, 1,960-point k-mesh for the density of states): 45 s on 16 vCPUs (Intel Xeon).", "Together these used 51 vCPU-minutes."]}}